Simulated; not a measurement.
{"material": "A free film of polar orthorhombic (Pca2₁) HfO2 with (101) faces, 8 layers of cations thick, at its crystal's own lattice, with 2 × (O replaced by 2 F) on each face of the cell", "series": ["A free film of polar orthorhombic (Pca2₁) HfO2 with (101) faces, 8 layers of cations thick, at its crystal's own lattice, with both faces ended alike. What changes is the ending.", "A free film of HfO2 with faces that come from the fluorite cube's {110}, 8 layers of cations thick, at its crystal's own lattice, with 2 × (O replaced by 2 F) on each face of the cell. What changes is the phase and its face.", "A free film of polar orthorhombic (Pca2₁) HfO2 with (101) faces, 8 layers of cations thick, at its crystal's own lattice, with n × (O replaced by 2 F) on each face of the cell. What changes is the number n.", "A free film of a compound in the phase polar orthorhombic (Pca2₁) with (101) faces, 8 layers of cations thick, at its crystal's own lattice, with 2 × (O replaced by 2 F) on each face of the cell. What changes is the compound."], "method": "Plane-wave PAW DFT in VASP 6.6.1, with static nuclei and a 600 eV cutoff, on a neutral periodic film of Hf16O28F8 with 14 Å of vacuum and a dipole correction. It was cut from the crystal's r²SCAN+rVV10 structure (indexed on a cell of 5.225, 5.015 and 5.038 Å at 90.0°, 90.0° and 90.0°), with a face of 5.015 × 7.258 Å at 90.0°. Energies are on a 2×1 k-mesh that is shifted off Γ. Levels are on a 2×2 one with Γ, which can miss a band's edge, and so are HSE06's energies, as differences from r²SCAN+rVV10's. One-shot HSE06 is HSE06's energy and levels on r²SCAN+rVV10's orbitals, without self-consistency. There is no vibrational energy, substrate or electrode. The learned potential PET-MAD, with an electrostatic term of ours, relaxed 1410 arrangements of a face on 2 cuts of the crystal, with the inside held, and then 52 whole films. It also relaxed 5 starts made from the forms that like films take at another thickness or strain, in a smaller cell or in a like compound. With steps from PET-MAD, r²SCAN+rVV10 relaxed 4 structures, and this is the lowest that keeps the phase. The others ended +0.07, +0.19 and -1.07 eV from it. No larger cell was searched, and no other phase unless this film or a like one fell into it. Every atom was free, with no symmetry. The other functionals' values are single points on that structure and on its crystal's. By our own marks, a film keeps its phase if at most a twentieth of its middle layers' bonds break, as few are new, and as vectors they lie within 0.35 Å of the crystal's on average. A bond that moves by over 1.2 Å counts as broken.", "known_errors": ["We have no measured energy for this sort of ending.", "The crystals' ionisation energies in HSE06, one-shot or self-consistent, against 9 from photoemission on oxides and GaN: 7% off on average (our mark is 10%), and 3 are too large in size; the changes between them are 71% off (mark 50%), and 24 of 27 go the right way. This missed our marks.", "A search with twice the effort, from another seed, found a lower form, by over 0.02 J/m², in 3 of 34 films with an ending or moved ions that keep their phase. The largest gain was 0.09 J/m², or 8% of their mean surface energy.", "The records give the forms so found, but a film with no such start may have missed as much.", "In PBEsol, Quantum ESPRESSO's energies for each area differ from VASP's by 1.1% on average, in 82 of our bare films.", "On average over the 348 of our bare HfO2 films that had both, one-shot HSE06 differs from self-consistent HSE06 by 0.3% in the energy for each area, +0.05 eV (+0.6%) in the ionisation energy and +0.13 eV (+2.5%) in the gap.", "Another code, our DFT code, with its own PAW files, puts the polar, antipolar and tetragonal crystals' r²SCAN+rVV10 energies over the monoclinic's within 2.1 meV per cation of VASP's, and within 3.5%."], "doubts": ["Some of these results are doubtful; see the notes after them."], "thickness_at_the_crystal's_density_nm": 1.45, "r²SCAN+rVV10_phase": "Of the 81 bonds that its middle has as cut, it has broken 0, and it has made 0 new. As vectors they lie 0.23 Å from the crystal's. The coordination there is 6.4. So it keeps its phase. It is only metastable, as another film that was found lies 1.07 eV a cell (67 meV per cation) lower in r²SCAN+rVV10, at the same lattice. Of the 81 bonds that that one's middle has as cut, it has broken 16, and it has made 9 new. As vectors they lie 0.71 Å from the crystal's. The coordination there is 6.7. So it has left its phase, as it was cut. Of the compound's crystals that we calculated, each turned and strained to fit, the nearest to its middle is polar orthorhombic (Pca2₁), with the atoms a root-mean-square 0.08 Å off, and the next is rhombohedral (R3), at 0.28 Å. So it may be the same phase turned or shifted.", "energies": {"about": "The film's energy over that of its crystal and the gases, for the area of its two faces, so it's their mean. The cell takes up 8 HF and gives off 4 H2O, as free molecules at 0 K.", "excess_energy_J_per_m2": {"r²SCAN+rVV10": -0.065, "r²SCAN": -0.285, "PBEsol": -0.177, "LDA": -0.138, "one-shot HSE06": -0.292}, "the_compound's_usual_phase": "monoclinic (P2₁/c)", "the_film's_energy_over_that_phase's_crystal_and_the_gases_meV_per_cation": {"r²SCAN+rVV10": 26.4, "r²SCAN": -19.2, "PBEsol": 9.6, "LDA": 9.3, "one-shot HSE06": -11.0}, "its_own_crystal's_part_of_that_meV_per_cation": {"r²SCAN+rVV10": 44.8, "r²SCAN": 61.7, "PBEsol": 60.0, "LDA": 48.6, "one-shot HSE06": 71.9}, "coverage": "5.49 × (O replaced by 2 F) per nm²", "energy_of_the_change_from_the_bare_film_eV": {"for": "each (O replaced by 2 F)", "r²SCAN+rVV10": -2.765, "r²SCAN": -2.707, "PBEsol": -2.439, "LDA": -2.663, "one-shot HSE06": -2.525, "methods_agree_on_the_sign": "yes"}}, "r²SCAN+rVV10_stress": {"about": "The film's stress beyond its crystal's, as the mean of its two faces. It's positive where a face would shrink, and x is along the cell's first axis.", "excess_stress_N_per_m": {"xx": -2.08, "yy": -1.45, "xy": -0.13}}, "r²SCAN+rVV10_polarisation": {"the_crystal's_bound_charge_by_formal_charges": "0.91 e on each face of the cell (40 μC/cm²), positive on the bottom", "cations'_mean_shift_against_the_anions_along_x_y_and_the_normal_A": {"in_the_crystal": [0.0, -0.199, -0.207], "in_the_film's_middle": [-0.015, -0.154, -0.064]}, "about_that_shift": "The film's is the crystal's, plus the mean change in each middle cation's offset from the centre of the 8 anions that are its nearest in the unstrained crystal.", "that_shift_in_the_middle_along_the_crystal's_as_percent_of_it": 53}, "levels_eV": {"the_top's_vacuum_over_the_bottom's": {"r²SCAN+rVV10": 1.64, "r²SCAN": 1.64, "PBEsol": 1.48, "LDA": 1.47}, "about_the_edges": "Against the vacuum beside each face. The film's own edges are its last filled and first empty levels, wherever in the film they lie. The crystal's edges are those of the bulk, placed by the mean potential at the middle layers' cations, so they leave out surface states and confinement.", "the_film's_own_edges": {"r²SCAN+rVV10": {"top": {"ionisation_energy": 9.7, "electron_affinity": 5.75}, "bottom": {"ionisation_energy": 8.07, "electron_affinity": 4.11}, "gap": 3.96}, "one-shot HSE06": {"top": {"ionisation_energy": 10.45, "electron_affinity": 5.24}, "bottom": {"ionisation_energy": 8.81, "electron_affinity": 3.61}, "gap": 5.21}}, "the_crystal's_edges": {"r²SCAN+rVV10": {"top": {"ionisation_energy": 10.02, "electron_affinity": 5.1}, "bottom": {"ionisation_energy": 8.38, "electron_affinity": 3.47}, "gap": 4.91}, "one-shot HSE06": {"top": {"ionisation_energy": 10.77, "electron_affinity": 4.62}, "bottom": {"ionisation_energy": 9.13, "electron_affinity": 2.98}, "gap": 6.15}}, "change_in_the_crystal's_ionisation_energy_from_the_bare_film_as_the_faces'_mean": {"r²SCAN+rVV10": 2.42, "one-shot HSE06": 2.42, "methods_agree_on_the_sign": "yes"}}, "r²SCAN+rVV10_structure": {"about": "Coordinations are Hoppe's effective ones, with their weighted bond lengths. An anion's charge is Bader's, with its hydrogens'. A face's anions are those down to 1.2 Å under its outer layer of cations.", "space_group_within_0.05_A": "P1", "its_cut_leaves_two_like_faces": false, "the_crystal": {"coordination": 6.8, "bond_A": 2.131, "bader_charge_e": 2.66, "anions": ["4 O on 3 cations at 2.10 Å, -1.32 e", "4 O on 4 cations at 2.17 Å, -1.34 e"]}, "layers_of_cations_from_the_top": {"coordination": [5.3, 6.7, 6.3, 6.3, 6.6, 6.5, 6.8, 5.4], "bond_A": [2.014, 2.136, 2.11, 2.115, 2.122, 2.116, 2.119, 2.027], "bader_charge_e": [2.7, 2.69, 2.66, 2.66, 2.67, 2.66, 2.68, 2.67]}, "spacings_between_them_A": [1.731, 1.891, 1.807, 1.869, 1.814, 1.811, 1.828], "their_changes_from_the_crystal's_percent": [-4.5, 4.3, -0.3, 3.1, 0.1, -0.1, 0.8], "each_face's_anions_and_any_foreign_ones_inside": {"top": ["2 F on 1 cation at 1.89 Å, -0.67 e", "2 F on 2 cations at 2.13 Å, -0.75 e", "2 O on 3 cations at 2.05 Å, -1.29 e"], "bottom": ["2 F on 1 cation at 1.89 Å, -0.67 e", "1 F on 2 cations at 2.13 Å, -0.77 e", "1 F on 3 cations at 2.26 Å, -0.78 e", "2 O on 3 cations at 2.08 Å, -1.28 e"]}, "cell_A": [[5.015, 0.0, 0.0], [0.0, 7.258, 0.0], [0.0, 0.0, 30.5]], "fractional_positions": {"F": "0.8753 0.2210 0.7703; 0.6519 0.7362 0.7683; 0.1269 0.9158 0.7200; 0.4370 0.4447 0.7198; 0.4751 0.2802 0.2940; 0.9165 0.4314 0.2939; 0.1181 0.0893 0.2433; 0.3219 0.5378 0.2297", "Hf": "0.7624 0.2786 0.7129; 0.7810 0.7798 0.7111; 0.2421 0.4956 0.6562; 0.2956 0.0093 0.6543; 0.7505 0.7372 0.5975; 0.7356 0.2650 0.5889; 0.2547 0.9970 0.5377; 0.2640 0.5292 0.5302; 0.7336 0.2529 0.4766; 0.7284 0.7879 0.4688; 0.2599 0.5134 0.4176; 0.2634 0.0444 0.4088; 0.7256 0.7684 0.3550; 0.7392 0.3036 0.3527; 0.2734 0.0168 0.2975; 0.2700 0.5765 0.2903", "O": "0.9492 0.5303 0.7025; 0.5973 0.0277 0.7003; 0.0678 0.2231 0.6725; 0.5112 0.7182 0.6601; 0.5297 0.2873 0.6462; 0.0142 0.8027 0.6457; 0.9675 0.4807 0.6080; 0.5367 0.9849 0.5971; 0.0550 0.0921 0.5903; 0.4806 0.5279 0.5864; 0.0457 0.7501 0.5516; 0.4731 0.2443 0.5345; 0.9506 0.3525 0.5273; 0.5252 0.7822 0.5269; 0.9456 0.0089 0.4929; 0.5258 0.5075 0.4745; 0.0523 0.6212 0.4683; 0.4654 0.0339 0.4667; 0.0436 0.2674 0.4313; 0.4640 0.7652 0.4122; 0.5296 0.2929 0.4093; 0.9365 0.8850 0.4069; 0.9427 0.5343 0.3749; 0.5404 0.0321 0.3540; 0.4666 0.5347 0.3481; 0.0677 0.1476 0.3461; 0.0368 0.7941 0.3105; 0.5218 0.7974 0.2912"}}, "notes_on_the_results": {"doubts": ["By formal charges, the crystal's polarisation and any moved ions leave over 11 μC/cm² on each face. So its energy and stress include those of the field and the changed polarisation throughout it, and aren't its faces' own.", "Any faces with which it leaves its phase are passed over, so its faces needn't be those that it has at other thicknesses.", "The bare film that its change counts from is only metastable, 0.27 J/m² over one that has left the phase, in r²SCAN+rVV10.", "No barrier towards the lower film was calculated, so this one may only rest on a shoulder on the way there."]}, "run_times": ["a crystal's r²SCAN+rVV10 relaxation in VASP, with steps from PET-MAD, 6 runs (12 atoms): 264 to 519 s each on 8 vCPUs (AMD EPYC).", "a search of the faces with the learned potential PET-MAD, 6 runs (48 to 52 atoms): 204 to 516 s each on 16 vCPUs (AMD EPYC, Intel Xeon).", "a film's r²SCAN+rVV10 relaxation in VASP, with steps from PET-MAD, 8 runs (48 to 52 atoms): 435 to 1,307 s each on 16 vCPUs (AMD EPYC, Intel Xeon).", "relaxations with the learned potential PET-MAD, 7 runs (48 to 52 atoms): 26 to 105 s each on 8 vCPUs (AMD EPYC, Intel Xeon).", "a film's single points in VASP, in r²SCAN+rVV10, r²SCAN, PBEsol and the LDA, with Bader's charges by critic2, 2 runs (48 to 52 atoms): 699 to 823 s each on 16 vCPUs (AMD EPYC, Intel Xeon).", "a film's one-shot HSE06 single point in VASP, after one in r²SCAN+rVV10, 2 runs (48 to 52 atoms): 461 to 1,408 s each on 16 vCPUs (Intel Xeon).", "a crystal's single points in VASP, in r²SCAN+rVV10, r²SCAN, PBEsol and the LDA, with Bader's charges by critic2, 2 runs (12 atoms): 183 to 257 s each on 8 vCPUs (AMD EPYC).", "a crystal's one-shot HSE06 single point in VASP, after one in r²SCAN+rVV10, 3 runs (12 atoms): 124 to 227 s each on 8 vCPUs (AMD EPYC).", "a crystal's r²SCAN+rVV10 relaxation in VASP, with steps from PET-MAD, 3 runs (12 to 24 atoms): 415 to 482 s each on 16 vCPUs (AMD EPYC).", "a crystal's single points in VASP, in r²SCAN+rVV10, r²SCAN, PBEsol and the LDA, with Bader's charges by critic2 (12 atoms): 176 s on 16 vCPUs (AMD EPYC).", "a film's HSE06 single point in VASP, after one in r²SCAN+rVV10 (48 atoms): 3,034 s on 32 vCPUs (Intel Xeon).", "a crystal's HSE06 single point in VASP, after one in r²SCAN+rVV10 (12 atoms): 751 s on 32 vCPUs (AMD EPYC).", "a molecule's r²SCAN+rVV10 relaxation in VASP, and its single points in the other functionals, 2 runs (2 to 3 atoms): 457 to 496 s each on 16 vCPUs (AMD EPYC)."]}